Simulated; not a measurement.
{"formula": "NbPd3", "space_group": "I4/mmm", "property": "phonon spectrum", "method": {"name": "harmonic phonons by finite displacements in r²SCAN", "program": "The DFT code for the forces and phonopy 4.13 for the interpolation, with our own scripts for the force constants and sums", "known_error": "In our tests on crystals that r²SCAN makes metals without moments, the entropy at 298 K was typically 2% from the measured one and at worst 13% too low (13 crystals), the highest optical frequency at Γ, without any longitudinal shift, typically 4% and at worst 14% (14), and the zone's boundary wasn't tested."}, "notes": ["The force constants are from frozen waves at 4 distinct wavevectors, on a superlattice that is at least 7 Å across.", "The electrons are smeared by 0.15 eV, which weakens any anomaly that comes from the Fermi surface.", "On a superlattice under 10 Å across the displacements may be off by 5% or more, since it has few of the long waves on which they rest.", "The sums over the modes are given whether or not the crystal survives to each temperature, and leave out anharmonicity, thermal expansion and the electrons' part.", "The k-points can move a metal's low modes far: in our tests a denser mesh raised one by half in one metal, and made a large imaginary one real in another.", "An instability that the Fermi surface causes between the calculated wavevectors could be missed, as could a weak one to a uniform strain.", "The Debye temperature is that of a Debye spectrum with the same mean frequency, and can lie far from the usual one, which rests on the sound waves.", "The dispersion's lines are in the reciprocal axes of the conventional cell, and run from Γ up to the wave that doubles the primitive cell. A point with * is interpolated, which is least sure for the lowest branches, and can make a real mode imaginary. On a superlattice under 10 Å across, a low mode with * can be off by half or more, as one was in our test of HfVGe.", "Wavevectors q are in the reciprocal axes of the conventional cell."], "structure": {"cell": {"a": 3.901, "c": 8.027}, "sites": [["Nb", "2a", 0, 0, 0], ["Pd", "2b", 0, 0, 0.5], ["Pd", "4d", 0, 0.5, 0.25]], "relaxed_in": "r²SCAN", "starting_structure": "a measured one from the Crystallography Open Database"}, "values": {"has_imaginary_modes": false, "highest_frequency_cm-1": 223, "optical_frequencies_at_gamma_cm-1": [147, 147, 151, 154, 158, 158, 191, 207, 207], "frequencies_at_zone_boundary_cm-1": {"q = (1/2, 1/2, 0)": [78, 110, 110, 112, 112, 117, 146, 151, 169, 186, 216, 222], "q = (1/2, 0, 1/2)": [97, 120, 123, 132, 137, 147, 170, 176, 181, 184, 194, 198], "q = (0, 0, 1)": [107, 107, 108, 108, 136, 137, 137, 153, 158, 205, 210, 210]}, "dispersion_cm-1": {"(ζ, 0, 0)": {"ζ = 0": [0, 0, 0, 147, 147, 151, 154, 158, 158, 191, 207, 207], "ζ = 1/4*": [66, 72, 95, 130, 142, 150, 164, 165, 182, 183, 194, 205], "ζ = 1/2*": [102, 110, 119, 135, 147, 162, 166, 169, 178, 183, 194, 197], "ζ = 3/4*": [105, 111, 119, 125, 138, 140, 159, 164, 172, 192, 202, 203], "ζ = 1": [107, 107, 108, 108, 136, 137, 137, 153, 158, 205, 210, 210]}, "(ζ, ζ, 0)": {"ζ = 0": [0, 0, 0, 147, 147, 151, 154, 158, 158, 191, 207, 207], "ζ = 1/8*": [45, 48, 77, 131, 147, 148, 156, 168, 170, 187, 195, 211], "ζ = 1/4*": [73, 91, 117, 129, 133, 148, 152, 165, 179, 184, 186, 217], "ζ = 3/8*": [80, 109, 120, 122, 126, 129, 129, 166, 167, 187, 206, 221], "ζ = 1/2": [78, 110, 110, 112, 112, 117, 146, 151, 169, 186, 216, 222]}, "(0, 0, ζ)": {"ζ = 0": [0, 0, 0, 147, 147, 151, 154, 158, 158, 191, 207, 207], "ζ = 1/4*": [30, 30, 56, 144, 144, 149, 155, 155, 158, 191, 207, 207], "ζ = 1/2*": [59, 59, 103, 137, 137, 144, 148, 148, 166, 193, 208, 208], "ζ = 3/4*": [85, 85, 125, 125, 135, 138, 140, 140, 166, 201, 209, 209], "ζ = 1": [107, 107, 108, 108, 136, 137, 137, 153, 158, 205, 210, 210]}}, "density_of_states": {"bin_width_cm-1": 20, "percent_of_modes": [0, 0, 1, 2, 8, 11, 19, 18, 14, 16, 10, 0]}, "mean_frequency_cm-1": 150, "mean_frequency_by_element_cm-1": {"Nb": 153, "Pd": 148}, "debye_temperature_of_the_mean_frequency_K": 287, "widest_gap_cm-1": 0, "zero_point_energy_meV_per_atom": 27.8, "vibrational_free_energy_meV_per_atom": {"50 K": 27, "100 K": 24, "200 K": 4, "298 K": -26, "600 K": -164, "1000 K": -407}, "vibrational_entropy_J_per_K_mol_atoms": {"50 K": 2.7, "100 K": 11.3, "200 K": 25.3, "298 K": 34.6, "600 K": 51.6, "1000 K": 64.3}, "isochoric_heat_capacity_J_per_K_mol_atoms": {"50 K": 7.3, "100 K": 17.1, "200 K": 22.6, "298 K": 23.8, "600 K": 24.7, "1000 K": 24.8}, "isochoric_specific_heat_at_298_K_J_per_g_K": 0.231, "mean_on_site_force_constant_N_per_m": {"Nb": 133, "Pd": 149}, "rms_displacement_along_one_axis_at_298_K_Å": {"Nb": 0.065, "Pd": 0.066}, "rms_displacement_along_one_axis_at_0_K_Å": {"Nb": 0.035, "Pd": 0.034}, "rms_displacement_by_axis_at_298_K_Å": {"Nb": {"c": 0.065, "perpendicular to c": 0.064}, "Pd": {"c": 0.067, "perpendicular to c": 0.066}}}, "ground_state": {"method": "r²SCAN", "program": "dft", "energy_above_hull_meV_per_atom": 0, "magnetic_order": "none"}, "notes_on_the_results": {"notes": ["The zone's boundary is listed only where a wave doubles the cell. The softest mode there has 100% of its kinetic energy on Pd. Pd moves furthest.", "The spectrum has no gap wider than 6 cm⁻¹."]}, "run_times": {"this_property": ["r²SCAN single point (4 atoms, 2,304 k-points): 17 s on 4 vCPUs (AMD EPYC).", "r²SCAN single point, 15 runs: from 15 s (4 atoms, 2,304 k-points) to 68 s (8 atoms, 1,152 k-points) on 16 vCPUs, summing to 9.2 min.", "phonopy, phonon spectrum and thermal properties from given force constants (4 atoms): 2 s on 4 vCPUs (Intel Xeon).", "phonopy, phonon density of states from given force constants (4 atoms): 3 s on 4 vCPUs (Intel Xeon).", "phonopy, phonon dispersion from given force constants (4 atoms): 1 s on 4 vCPUs (Intel Xeon).", "Together these used 2.5 vCPU-hours."]}}